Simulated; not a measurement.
{"material": "amorphous SiO₂/largely crystalline HfO₂ with an oxide layer of 50% Ta and 50% Tl", "family": "dipole layers between amorphous silica and largely crystalline hafnia", "design": {"dopant": "Tl", "codopant": "Ta", "share": 50}, "added_cations_1e14_per_cm2": {"Ta": 3.63, "Tl": 3.63}, "method": "Learned potentials made this structure. NEP89 quenched the two films, and PET-MAD relaxed them, and then, with every mass set to 25 u, melted the middle of the stack at 5000 K, held it at 3200 K for 4.5 ps, cooled it to 1400 K in 9 ps and then to 100 K, and relaxed it. r²SCAN at 500 eV (PAW, Γ point, dipole correction) then relaxed it for up to 12 steps, towards 0.12 eV/Å. Atoms tagged 0 stayed where the potentials put them, and those tagged 2 moved as one body. The undoped stacks' and crystalline oxides' values were calculated beforehand in the DFT code, with the same PAW files. A threshold shift is the vacuum step of a blank, which is the same stack with a layer of HfO₂, less this stack's.", "check_against_measurements": "This method missed its check: for six elements, differences between mean shifts were 0.32 V off, where 0.25 was allowed and predicting no change gives 0.44. That supports a large change's direction, and not its size. The other quantities are unchecked. No measured shift was compared for Tl.", "limits": "There is no silicon channel, gate metal or fixed charge, and the layer was put at the interface by hand. The potentials have no explicit long-range electrostatics. PET-MAD's energies favour large dipoles more than r²SCAN's do, so it probably exaggerates differences between layers. The slab's free faces can set its gap. The melt's height is fixed by an assumed volume for each oxide, which the added thickness mostly repeats.", "note": "This is one small glass. Its step scatters from glass to glass by 0.6 to 1.2 V, depending on the layer, so only the mean of many is a prediction. A state's shares are as the DFT code divides it among the atoms, and another division would give other shares.", "zero_of_the_shifts": "The blank only adds HfO₂ to HfO₂, which should shift nothing, yet its vacuum step lies 0.26 ± 0.05 V from that of the stack with no layer, for an unknown cause. So the zero of these shifts is unsure by about that much, and those from the blank were mostly more negative than the measured ones.", "threshold_shift_of_all_cells_V": {"mean": -0.627, "standard_error": 0.073, "cells": 128, "mean_from_the_stack_with_no_layer": -0.362}, "r2SCAN": {"vacuum_step_hafnia_less_silica_eV": -0.724, "slab_gap_eV": 3.448, "highest_filled_state_shares": {"Si": 0.0, "O": 0.6, "Hf": 0.05, "Tl": 0.34, "Ta": 0.0}, "lowest_empty_state_shares": {"Si": 0.01, "O": 0.35, "Hf": 0.12, "Tl": 0.06, "Ta": 0.46}, "threshold_shift_V": -0.903, "largest_force_left_eV_per_angstrom": 0.104, "dopants": {"Ta": {"effective_coordination_number": 4.56, "oxygen_bond_angstrom": 1.912, "share_of_its_oxygens_on_Si": 0.25, "share_of_its_oxygens_on_Hf": 0.56}, "Tl": {"effective_coordination_number": 5.12, "oxygen_bond_angstrom": 2.765, "share_of_its_oxygens_on_Si": 0.21, "share_of_its_oxygens_on_Hf": 0.75}}, "Si_O_Si_bridges": 45, "oxygens_on_one_Si": 6, "O_O_bonds": 0}, "structure_from_the_learned_potentials": {"cell_angstrom": [10.5, 10.5, 30.0], "elements": "Si Si O O Si O O Si O Si Si Si O O O O Si Si O O O O Si O O O O O Si O Si O O O O O Si O Si O Si O O O O O O O O O Si O Si Si Si Si O Si O O O O O Si Si O O O O O O Si O O O O O O Hf O O O O O Hf O O Hf O Hf O O Hf O O O Hf Hf O Hf Hf O O Hf O O O O Hf Hf O Hf Hf Hf O O O O Hf O O O O O O O Hf O Hf Hf O O Hf O O O O Hf Hf Hf O Hf O O O O Tl O Tl O Ta Ta O Tl O O O Tl Ta O O O Ta O", "tags": "10011110111001011101001010100101101010011100011111101000111000010011101011221221211222222111112112122221121222212121111222111111212221212121112211111111111111111111", "positions_angstrom": [[6.321, 3.72, 13.801], [10.06, 7.42, 6.556], [2.42, 7.739, 7.695], [3.673, 8.064, 9.989], [1.061, 10.323, 14.249], [0.641, 3.395, 9.747], [6.213, 5.722, 10.355], [6.4, 3.985, 7.103], [5.394, 0.097, 10.779], [2.752, 2.256, 13.243], [8.137, 2.476, 11.705], [7.18, 6.887, 6.25], [9.618, 8.591, 7.608], [4.131, 1.682, 12.522], [2.889, 2.609, 8.619], [0.683, 9.61, 10.234], [0.494, 3.538, 11.352], [7.498, 4.887, 9.789], [6.654, 5.325, 6.16], [9.886, 7.722, 11.324], [2.307, 5.9, 5.899], [6.117, 7.909, 5.519], [4.981, 5.245, 11.311], [0.992, 3.598, 7.093], [4.083, 4.334, 10.293], [8.722, 7.001, 5.69], [8.407, 5.91, 12.477], [6.251, 1.048, 8.667], [8.091, 9.01, 7.973], [2.866, 3.384, 14.416], [3.432, 8.661, 8.545], [2.626, 0.694, 10.755], [3.73, 5.626, 15.952], [0.709, 1.144, 8.54], [5.403, 4.358, 12.605], [4.889, 4.062, 7.672], [9.527, 6.157, 11.335], [2.571, 5.163, 8.373], [4.986, 8.916, 6.144], [1.854, 7.837, 11.916], [1.649, 0.186, 9.53], [0.341, 9.851, 12.845], [0.806, 8.001, 5.652], [0.138, 6.085, 7.317], [6.625, 2.439, 6.522], [7.424, 2.678, 13.151], [7.785, 1.051, 11.026], [0.252, 5.122, 11.618], [9.736, 2.638, 11.869], [8.828, 5.789, 9.918], [3.418, 7.926, 11.559], [2.778, 10.134, 8.538], [0.551, 8.779, 11.631], [1.266, 2.675, 8.428], [3.678, 4.028, 8.739], [6.469, 0.862, 7.042], [4.218, 6.567, 11.959], [4.012, 0.359, 11.561], [7.563, 3.59, 10.729], [7.447, 4.266, 8.302], [7.717, 10.283, 6.986], [4.834, 8.659, 7.751], [3.55, 8.438, 5.458], [6.793, 0.289, 9.992], [1.484, 5.181, 7.147], [7.299, 7.582, 7.736], [1.769, 2.969, 12.164], [7.654, 9.498, 9.474], [0.214, 0.729, 15.276], [5.354, 0.035, 6.117], [3.863, 9.353, 12.256], [2.321, 7.546, 6.08], [4.658, 9.958, 19.393], [6.967, 7.992, 14.062], [3.633, 4.258, 24.491], [6.078, 7.752, 24.539], [7.569, 9.31, 18.687], [6.398, 6.0, 22.727], [7.515, 0.752, 23.006], [9.753, 8.59, 16.751], [3.677, 5.997, 22.53], [1.127, 5.873, 14.511], [9.907, 7.147, 19.114], [8.932, 9.5, 22.53], [7.515, 4.251, 23.013], [8.886, 7.752, 24.487], [3.632, 0.753, 24.482], [2.266, 7.749, 23.008], [6.073, 0.748, 24.532], [8.773, 6.056, 20.454], [1.164, 2.477, 19.101], [3.136, 5.473, 18.622], [10.301, 2.698, 20.568], [3.808, 8.228, 17.315], [8.879, 0.754, 24.483], [1.141, 6.286, 17.015], [6.31, 9.178, 20.276], [10.18, 6.0, 24.116], [7.562, 7.688, 20.906], [2.266, 4.251, 23.013], [4.931, 9.498, 24.11], [6.397, 2.502, 22.724], [1.152, 9.501, 22.728], [4.819, 6.386, 17.532], [4.942, 0.376, 16.482], [6.077, 4.247, 24.542], [3.712, 2.104, 18.159], [8.925, 2.505, 22.53], [4.928, 5.999, 24.118], [2.263, 0.752, 23.011], [3.676, 2.508, 22.532], [8.28, 7.485, 17.684], [7.518, 7.75, 23.012], [3.158, 2.534, 20.084], [1.147, 6.0, 22.721], [7.544, 4.527, 20.975], [2.242, 7.035, 20.524], [6.669, 2.029, 18.178], [6.772, 3.894, 19.227], [8.884, 4.258, 24.488], [3.679, 9.498, 22.526], [1.146, 2.501, 22.721], [2.399, 0.96, 20.924], [2.275, 0.82, 13.854], [8.956, 6.324, 16.035], [5.207, 6.983, 19.548], [1.206, 6.035, 19.141], [7.8, 5.647, 18.681], [10.178, 9.5, 24.117], [3.955, 5.738, 20.472], [0.828, 7.748, 24.538], [0.822, 0.752, 24.54], [4.928, 2.501, 24.117], [2.384, 4.224, 20.885], [0.826, 4.248, 24.538], [4.949, 3.883, 20.188], [3.635, 7.751, 24.481], [0.803, 1.574, 17.16], [10.177, 2.501, 24.115], [8.255, 0.849, 19.09], [5.634, 4.39, 17.557], [5.211, 2.442, 16.889], [6.402, 9.499, 22.719], [8.925, 6.002, 22.53], [1.484, 8.914, 15.016], [6.472, 7.294, 16.895], [8.725, 3.842, 16.375], [8.64, 2.874, 19.449], [0.999, 9.544, 19.97], [9.736, 7.65, 14.083], [2.122, 4.776, 15.567], [0.316, 7.496, 15.634], [2.046, 0.052, 17.514], [4.611, 8.332, 14.656], [5.604, 2.884, 14.976], [7.083, 4.957, 14.546], [9.798, 0.809, 20.357], [8.236, 0.017, 15.239], [8.087, 6.622, 14.215], [9.488, 1.043, 17.534], [7.07, 0.444, 20.755], [1.069, 3.47, 16.487], [3.842, 10.026, 17.72], [10.413, 4.822, 20.179]]}, "structure_after_r2SCAN": {"cell_angstrom": [10.5, 10.5, 30.0], "elements": "Si Si O O Si O O Si O Si Si Si O O O O Si Si O O O O Si O O O O O Si O Si O O O O O Si O Si O Si O O O O O O O O O Si O Si Si Si Si O Si O O O O O Si Si O O O O O O Si O O O O O O Hf O O O O O Hf O O Hf O Hf O O Hf O O O Hf Hf O Hf Hf O O Hf O O O O Hf Hf O Hf Hf Hf O O O O Hf O O O O O O O Hf O Hf Hf O O Hf O O O O Hf Hf Hf O Hf O O O O Tl O Tl O Ta Ta O Tl O O O Tl Ta O O O Ta O", "tags": "10011110111001011101001010100101101010011100011111101000111000010011101011221221211222222111112112122221121222212121111222111111212221212121112211111111111111111111", "positions_angstrom": [[6.194, 3.536, 13.796], [10.06, 7.42, 6.556], [2.42, 7.739, 7.695], [3.686, 8.042, 9.976], [0.912, 10.15, 14.248], [0.649, 3.363, 9.77], [6.212, 5.667, 10.399], [6.4, 3.985, 7.103], [5.335, 0.098, 10.768], [2.623, 2.097, 13.326], [8.07, 2.399, 11.7], [7.18, 6.887, 6.25], [9.618, 8.591, 7.608], [4.022, 1.57, 12.607], [2.889, 2.609, 8.619], [0.649, 9.539, 10.185], [0.465, 3.463, 11.377], [7.477, 4.814, 9.818], [6.654, 5.325, 6.16], [9.857, 7.615, 11.329], [2.307, 5.9, 5.899], [6.117, 7.909, 5.519], [4.96, 5.18, 11.331], [0.992, 3.598, 7.093], [4.071, 4.298, 10.288], [8.722, 7.001, 5.69], [8.39, 5.754, 12.495], [6.251, 1.048, 8.667], [8.091, 9.01, 7.973], [2.68, 3.18, 14.538], [3.432, 8.661, 8.545], [2.572, 0.617, 10.776], [3.467, 5.477, 15.927], [0.709, 1.144, 8.54], [5.312, 4.248, 12.61], [4.889, 4.062, 7.672], [9.519, 6.047, 11.378], [2.571, 5.163, 8.373], [4.986, 8.916, 6.144], [1.839, 7.778, 11.855], [1.618, 0.149, 9.522], [0.254, 9.723, 12.805], [0.806, 8.001, 5.652], [0.138, 6.085, 7.317], [6.625, 2.439, 6.522], [7.321, 2.539, 13.128], [7.767, 0.965, 11.022], [0.274, 5.052, 11.658], [9.661, 2.615, 11.86], [8.839, 5.655, 9.958], [3.411, 7.873, 11.541], [2.778, 10.134, 8.538], [0.517, 8.691, 11.578], [1.266, 2.675, 8.428], [3.678, 4.028, 8.739], [6.469, 0.862, 7.042], [4.192, 6.506, 11.942], [3.959, 0.295, 11.587], [7.463, 3.479, 10.702], [7.447, 4.266, 8.302], [7.717, 10.283, 6.986], [4.834, 8.659, 7.751], [3.55, 8.438, 5.458], [6.746, 0.253, 9.992], [1.484, 5.181, 7.147], [7.299, 7.582, 7.736], [1.69, 2.831, 12.212], [7.61, 9.468, 9.463], [0.013, 0.554, 15.228], [5.354, 0.035, 6.117], [3.856, 9.283, 12.261], [2.321, 7.546, 6.08], [4.421, 9.676, 19.38], [6.743, 7.729, 14.036], [3.321, 3.832, 24.465], [5.766, 7.326, 24.513], [7.295, 8.953, 18.682], [6.086, 5.574, 22.701], [7.203, 0.327, 22.98], [9.528, 8.346, 16.837], [3.365, 5.571, 22.504], [0.814, 5.636, 14.572], [9.631, 6.753, 19.137], [8.62, 9.074, 22.504], [7.204, 3.826, 22.987], [8.574, 7.327, 24.461], [3.32, 0.327, 24.456], [1.954, 7.324, 22.982], [5.761, 0.322, 24.506], [8.471, 5.65, 20.444], [0.895, 2.112, 19.107], [2.856, 5.121, 18.61], [10.003, 2.283, 20.579], [3.602, 8.001, 17.329], [8.568, 0.329, 24.457], [0.916, 6.057, 17.053], [6.022, 8.814, 20.276], [9.868, 5.574, 24.09], [7.253, 7.281, 20.877], [1.955, 3.826, 22.987], [4.619, 9.072, 24.084], [6.085, 2.077, 22.698], [0.84, 9.075, 22.702], [4.553, 6.118, 17.538], [4.679, 0.093, 16.408], [5.765, 3.822, 24.516], [3.495, 1.683, 18.159], [8.613, 2.08, 22.504], [4.617, 5.573, 24.092], [1.951, 0.326, 22.985], [3.364, 2.082, 22.506], [8.039, 7.168, 17.712], [7.206, 7.324, 22.986], [2.872, 2.128, 20.078], [0.836, 5.574, 22.695], [7.215, 4.147, 20.949], [1.939, 6.635, 20.549], [6.412, 1.712, 18.077], [6.481, 3.534, 19.191], [8.572, 3.832, 24.462], [3.368, 9.072, 22.5], [0.834, 2.075, 22.695], [2.085, 0.554, 20.897], [2.154, 0.638, 13.898], [8.781, 6.104, 16.041], [4.9, 6.636, 19.565], [0.927, 5.636, 19.178], [7.534, 5.268, 18.642], [9.867, 9.074, 24.091], [3.682, 5.334, 20.461], [0.516, 7.322, 24.512], [0.51, 0.326, 24.514], [4.616, 2.075, 24.091], [2.096, 3.829, 20.854], [0.515, 3.822, 24.512], [4.656, 3.499, 20.166], [3.324, 7.325, 24.455], [0.536, 1.298, 17.171], [9.866, 2.075, 24.089], [7.968, 0.487, 19.05], [5.305, 4.073, 17.548], [4.95, 2.15, 16.82], [6.09, 9.073, 22.693], [8.614, 5.577, 22.504], [1.279, 8.736, 15.028], [6.24, 6.947, 16.899], [8.519, 3.608, 16.392], [8.324, 2.482, 19.489], [0.74, 9.139, 19.9], [9.516, 7.577, 14.148], [1.85, 4.598, 15.655], [0.106, 7.323, 15.682], [1.763, -0.24, 17.489], [4.414, 8.122, 14.706], [5.463, 2.669, 14.939], [6.97, 4.747, 14.557], [9.522, 0.405, 20.29], [8.076, -0.253, 15.212], [7.93, 6.432, 14.218], [9.212, 0.751, 17.496], [6.794, 0.076, 20.738], [0.854, 3.232, 16.564], [3.59, 9.816, 17.71], [10.109, 4.41, 20.182]]}, "run_times": ["melt and quench of 2 cells with the learned potential PET-MAD, 64 runs (164 atoms): 2,117 to 5,622 s each on 4 vCPUs (AMD EPYC, Intel Xeon).", "r²SCAN relaxation, 128 runs (164 atoms): 115 to 777 s each on 16 vCPUs (AMD EPYC, Intel Xeon).", "HSE06 single point, 4 runs (164 atoms): 643 to 810 s each on 16 vCPUs (AMD EPYC)."]}